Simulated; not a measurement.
{"what": "Modifying a surface, as before an etch: Cl replaced by F, on Si(100)-(2×1), with one Cl on each dimer atom", "coverage": "8 exchanges in the cell, which is 6.8 per nm², or 1 for each (1×1) cell of the unreconstructed face", "series": "The coverage changes, through 1, 2, 4, 6 and 8 in the cell.", "method": "Plane-wave PAW DFT in our DFT code, with a smooth cutoff centred on 570 eV, a Γ-centred 3×3 mesh, a dipole correction, and Gaussian smearing of 0.02 eV, extrapolated to zero. Slabs and gases were relaxed in r²SCAN+rVV10. RPBE, rev-vdW-DF2 and HSE06 are single points on the r²SCAN+rVV10 structures and lattice, and of those only rev-vdW-DF2 has dispersion. The cell keeps the untreated lattice, so a modified layer can be strained. Energies have no zero-point, thermal or spin–orbit terms, and none is a barrier. Each slab's energy had a search for lower electronic states, spin-polarised ones included (a lighter one in HSE06). Each gas is the lowest of a few shapes, in each functional's own lowest spin, which needn't be the measured ground state.", "starting_surface": "Cl₈H₁₆Si₅₆, over 118.2 Å². The slab was cut from the bulk crystal, with 7 atomic layers and an H-capped back. The lowest 2 layers and their H are held.", "search": "Basin hopping with short anneals, on the learned potentials PET-MAD-XS and PET-MAD-S (1.6), which have no spin, tried 10,885 structures, with the added atoms on the surface, in its bonds and beneath it. The lowest structures on like materials and from other starting surfaces were also tried here, first on a learned potential. The surface's own atoms could move, but none was added or lost beyond the exchange, which fixes only the net composition. A structure didn't count if a molecule had come off, if two like added atoms had bonded, if one lay among the held atoms, or if it stood over 6 Å above the starting top. DFT calculated 16 of them and relaxed 2, with PET-MAD-S choosing the optimiser's steps. The lowest in this cell needn't be the real surface's form, nor one that it can reach.", "known_errors": "This kind's check against measurements passed for structures, and missed for energies and levels. In r²SCAN+rVV10, 25 bond lengths of adatoms on metals, Si and Ge were off by a mean 1.3% (0.03 Å), and the commonest site was right in all 30 layers, though for I on Ni(100) the lowest structure was a rebuilt one, and not the measured overlayer. It overbound H, O, Cl and I on metals by a mean 12% of the bond to the free atom (0.41 eV in 14 cases, against a mark of 8%), and by 28% in the four with a halogen. On those 14, rev-vdW-DF2 erred by 12% and RPBE by 5%. They take the lowest calculated coverage, which can be below the measured one. In r²SCAN+rVV10, eight changes of a work function, ionisation energy or electron affinity were off by a mean 38% (0.51 eV, against a mark of 25%), and 11 of 12 measured signs were right. The largest error was 87% (2.6 eV), for O on diamond, where the search found a rebuilt layer that the real surface needn't have. No binding energy was checked on a semiconductor. Against nine measured enthalpies of reactions among main-group gases, the bare electronic energies were off by a mean 2% (0.16 eV) in r²SCAN+rVV10, 8% in RPBE, 5% in rev-vdW-DF2 and 2% in HSE06. Against four of tungsten's fluorides, which also lack spin–orbit coupling, r²SCAN+rVV10 overbound by a mean 7% (0.9 eV). Removal energies haven't been checked against measurements, and aren't etch rates. They can jump by several eV between coverages, with how well the hole heals. Of about 1,600 whose remaining atoms another calculation also reached, a fifth were over 10% lower with the rest in its lowest known form. RPBE's removal energies can be far below the others'. In one test each on Si, TiN and HfO₂, relaxing the slabs in RPBE at its own volume raised them by 1, 5 and 19% (up to 0.65 eV), which closed under a fifth of that difference. A second search, twice as hard and from another seed, ended over 0.05 eV a cell above or below the first in 3 of 78 plain overlayers, and in 33 of 76 rebuilt layers. Those 33 differed by a median 3% of the mean reaction energy (0.04 eV), and four by over 10%. On the same structures and one k-point, VASP differed from our DFT code by a mean 0.7% in both 173 reaction energies (0.01 eV) and 100 removal energies (0.03 eV).", "lowest_structure_in_r²SCAN+rVV10": "The added atoms lie on the surface, and break none of its back bonds.", "reaction_energies_eV (negative is downhill)": [{"reaction": "Cl(surface) + HF(g) → F(surface) + HCl(g)", "mean_from_the_starting_surface": {"r²SCAN+rVV10": -0.17, "RPBE": -0.23, "rev-vdW-DF2": -0.13, "HSE06": -0.19}, "methods_on_its_sign": "they agree", "mean_from_6_to_8_in_the_cell": {"r²SCAN+rVV10": -0.17, "RPBE": -0.18, "rev-vdW-DF2": -0.12, "HSE06": -0.17}}, {"reaction": "Cl(surface) + 1/2 F₂(g) → F(surface) + 1/2 Cl₂(g)", "mean_from_the_starting_surface": {"r²SCAN+rVV10": -2.02, "RPBE": -2.02, "rev-vdW-DF2": -1.98, "HSE06": -2.12}, "methods_on_its_sign": "they agree"}], "taking_off_an_atom": {"about": "The energy to take one atom of the surface into the gas, alone or with ligands from within 5 Å. PET-MAD-S ranked up to 12 unlike atoms that have enough within that reach, mostly with only their own and the nearest others, and DFT relaxed what the easiest of those left behind. That had no further search, so each value is an upper bound on its reaction's energy in this cell. A lone atom was taken from a modified site. Bonds and moves are net changes, since a like atom can drop into the hole. Only these products were tried.", "from_this_surface": [{"leaves_as": "SiF(g)", "its_unpaired_electrons_in_r²SCAN+rVV10": 1, "energy_eV": {"r²SCAN+rVV10": 6.08, "RPBE": 5.12, "rev-vdW-DF2": 5.54, "HSE06": 5.99}, "methods_on_the_sign": "they agree", "bonds_cut": {"Si–Si": 3}, "its_ligands": "It had 1 of its 1 ligand already.", "atoms_tried": 3, "largest_move_of_the_rest_Å": 1.41}, {"leaves_as": "SiF₂(g)", "its_unpaired_electrons_in_r²SCAN+rVV10": 0, "energy_eV": {"r²SCAN+rVV10": 4.92, "RPBE": 3.71, "rev-vdW-DF2": 4.12, "HSE06": 4.66}, "methods_on_the_sign": "they agree", "bonds_cut": {"Si–Si": 3, "Si–F": 1}, "its_ligands": "It had 1 of its 2 ligands, and took 1 from other atoms.", "atoms_tried": 3, "largest_move_of_the_rest_Å": 0.42}, {"leaves_as": "SiF₄(g)", "its_unpaired_electrons_in_r²SCAN+rVV10": 0, "energy_eV": {"r²SCAN+rVV10": 4.25, "RPBE": 3.32, "rev-vdW-DF2": 3.76, "HSE06": 4.15}, "methods_on_the_sign": "they agree", "bonds_cut": {"Si–Si": 3, "Si–F": 3}, "its_ligands": "It had 1 of its 4 ligands, and took 3 from other atoms.", "atoms_tried": 3, "largest_move_of_the_rest_Å": 0.61}], "from_the_starting_surface": [{"leaves_as": "SiCl(g)", "its_unpaired_electrons_in_r²SCAN+rVV10": 1, "energy_eV": {"r²SCAN+rVV10": 6.22, "RPBE": 5.05, "rev-vdW-DF2": 5.74, "HSE06": 6.0}, "methods_on_the_sign": "they agree", "bonds_cut": {"Si–Si": 3}, "its_ligands": "It had 1 of its 1 ligand already.", "atoms_tried": 2, "largest_move_of_the_rest_Å": 0.6, "with_the_rest_in_its_lowest_known_form": {"about": "Another calculation reached a lower structure of the remaining atoms, from another starting surface on the same held atoms. Getting there from this one may take several hops, which weren't calculated.", "energy_eV": {"r²SCAN+rVV10": 6.12, "RPBE": 5.23, "rev-vdW-DF2": 5.67, "HSE06": 6.02}}}]}, "the_modified_layer": {"about": "All in r²SCAN+rVV10, as means over each group. For the surface's own atoms, two numbers are the values before and after the modification. Bonds are judged by distance. A back bond joins two of the starting surface's atoms, other than H and terminal groups, and counts as broken once it's 25% longer or another atom has gone into it. ICOHP (more negative for a stronger covalent bond, and not a bond energy) and the bond order ICOBI come from our DFT code's own, still provisional projection, and compare only between bonds of the same elements. Bader's charges are left out where their basins are in doubt. Löwdin's depend on the projection, and show only trends.", "added_atoms": [{"atoms": "8 F, bonded to 1 Si", "height_over_those_Å": 1.5, "Bader_charge_e": -0.87, "Löwdin_charge_e": -0.46, "F–Si": {"length_Å": 1.601, "ICOHP_eV": -8.17, "ICOBI": 0.67}}], "lowest_and_highest_added_atom_over_the_starting_top_Å": [-0.44, -0.44], "mean_distance_to_the_nearest_like_added_atom_Å": {"F": 3.52}, "the_surface's_atoms": [{"atoms": "8 Si, bonded to 1 F of the added atoms", "rise_Å": -0.01, "Bader_charge_e": [0.74, 0.89], "change_of_Löwdin_charge_e": 0.32, "back_bonds_an_atom": {"before": 3.0, "kept": 3.0}, "kept_back_bonds": {"to": "Si", "length_Å": [2.377, 2.377], "ICOHP_eV": [-5.29, -5.5], "ICOBI": [0.875, 0.877]}}], "broken_back_bonds_in_the_cell": 0}, "levels_eV": {"about": "The edges are the highest filled and lowest empty levels on the mesh, from the vacuum over the top face. The whole slab's are often states of its untreated back. They are a thin slab's, which may be surface states, and aren't the bulk's ionisation energy or electron affinity.", "edges": {"r²SCAN+rVV10": {"before": {"whole_slab": [-6.19, -4.91]}, "after": {"whole_slab": [-6.71, -5.48]}}, "HSE06": {"before": {"whole_slab": [-6.52, -4.8]}, "after": {"whole_slab": [-7.08, -5.41]}}}, "rise_of_the_vacuum_level_over_the_held_atoms'_potential": {"r²SCAN+rVV10": 0.53, "RPBE": 0.5, "rev-vdW-DF2": 0.54, "HSE06": 0.57}}, "other_structures": {"others_that_r²SCAN+rVV10_relaxed_to_within_0.01_to_0.2_eV_a_cell": 0}, "structure": {"about": "Relaxed in r²SCAN+rVV10, in Cartesian Å, and without its 56 deepest atoms.", "cell": [[10.872, 0.0, 0.0], [0.0, 10.872, 0.0], [0.0, 0.0, 30.0]], "added": ["F 5.55 8.04 12.43", "F 8.27 10.76 12.43", "F 0.11 2.61 12.43", "F 2.83 5.32 12.43", "F 10.76 8.27 12.43", "F 8.04 5.55 12.43", "F 2.60 0.11 12.43", "F 5.32 2.83 12.43"], "others": ["Si 3.22 4.93 10.93", "Si 5.94 7.65 10.93", "Si 8.66 10.37 10.93", "Si 0.50 2.22 10.93", "Si 2.22 0.50 10.93", "Si 10.37 8.66 10.93", "Si 4.93 3.22 10.93", "Si 7.65 5.94 10.93", "Si 4.13 6.74 9.73", "Si 6.85 9.46 9.73", "Si 9.57 1.30 9.73", "Si 1.41 4.02 9.73", "Si 4.02 1.42 9.73", "Si 6.74 4.13 9.73", "Si 9.46 6.85 9.73", "Si 1.30 9.57 9.73"]}, "beyond_DFT": {"method": "The RPA is exact exchange and the random-phase approximation's correlation on PBEsol's orbitals, in our DFT code, as single points without spin on the r²SCAN+rVV10 structures, and rSE adds renormalised single excitations. The slabs have one shifted k-point, or 2×2 where that needed a large correction, and 10 Å or more of vacuum, and the response a cutoff of 200 eV, with our DFT code's own corrections for the mesh and that cutoff. A 2×2 mesh moved three such energies by at most 2%, and six with large corrections by 1 to 22% (about 0.02 eV at most). 400 eV moved three on Si(100) by about 1%. These values haven't been checked against measurements.", "k_mesh": "1×1", "reaction": "Cl(surface) + HF(g) → F(surface) + HCl(g)", "mean_from_the_starting_surface_eV": {"RPA": -0.15, "RPA+rSE": -0.25}}, "run_times": ["r²SCAN+rVV10 relaxation of the starting surface in our DFT code, with other functionals' single points (80 atoms): 514 s on 16 vCPUs (AMD EPYC).", "r²SCAN+rVV10 relaxations of a gas in our DFT code, with other functionals' single points, 8 runs (2 to 5 atoms): 69 to 1,851 s each on 8 vCPUs (AMD EPYC).", "relaxations with the treatment undone, on the learned potential PET-MAD-S (1.6): 135 s on 16 vCPUs (Intel Xeon).", "r²SCAN+rVV10 relaxations of the surfaces that products leave behind, in our DFT code, with other functionals' single points, 4 runs (75 to 78 atoms): 1,920 to 7,437 s each on 16 vCPUs (AMD EPYC, Intel Xeon).", "HSE06 single points in our DFT code, from r²SCAN+rVV10's states, 2 runs (75 to 80 atoms): 56 to 76 s each on one H200.", "basin hopping on the learned potentials PET-MAD-XS and PET-MAD-S (1.6), 2 runs (80 atoms): 1,300 to 1,525 s each on 16 vCPUs (AMD EPYC).", "r²SCAN+rVV10 relaxations of a coverage's candidates in our DFT code, with other functionals' single points (80 atoms): 1,023 s on 16 vCPUs (AMD EPYC).", "relaxations with a learned potential, and not DFT, 2 runs (80 atoms): 1 s each on one shared H100.", "the RPA on PBEsol's orbitals, in our DFT code, 3 runs (2 to 80 atoms): 10 to 39 s each on one H200.", "the RPA on PBEsol's orbitals, in our DFT code (2 atoms): 12 s on one H100."]}